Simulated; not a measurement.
{"subject": "Segregation of P in place of Si to the coincidence interface of tetragonal MoSi2(110) with N-terminated TiN(111)", "series": ["Guests in place of Si at the coincidence interface of tetragonal MoSi2(110) with N-terminated TiN(111), in which the guest changes", "P in place of Si at the interfaces of MoSi2 (C11b), in which the other material or the faces that meet changes"], "method": "Plane-wave PAW r²SCAN, at a cutoff of 510 eV, with no spin–orbit coupling, zero-point energy or entropy. The periodic cell has 141 sites and one guest for every 0.71 nm² of the interface, 9.0 Å from its images. Its size is fixed, and its second interface, whose atoms are held, is 14.2 Å away across the MoSi2. The learned potential PET-MAD proposed forms at the interface from 59 starts. r²SCAN relaxed 7 of those forms, mostly the likeliest to be lowest. The perfect crystal, in a cell of 81 sites, was searched likewise. Throughout, the perfect crystal included, the guest replaces one Si atom. It may prefer another sort of site, which isn't compared here. A guest beside a vacancy wasn't tried, and a large one may lie lower there. Nor was it tried on the sites of the TiN or inside that, where it may lie lower. Relaxations ran to 0.015 eV/Å, looser than the program's default, on 6 k-points with a Gaussian smearing of 0.25 eV. Each energy is a single point on 35 k-points, at a smearing of 0.15 eV, with a search for lower electronic states, extrapolated to no smearing. In those the program solves a few k-points and interpolates to the rest, which isn't its default, and the search's trials take a coarser mesh. The other cells' meshes are about as dense. The other methods are such single points on r²SCAN's lowest structures, scaled to their own volume of MoSi2: PBEsol (480 eV, lengths × 0.9978) and RPBE (480 eV, lengths × 1.0101). Neighbours are an element's atoms up to 1.25 times as far as its nearest. A segregation energy is a form's energy less that of the guest's lowest form in the perfect crystal, so a negative one means that the interface binds it. The perfect crystal's lowest form was also relaxed in r²SCAN in a cell of 432 sites. That changes its lowest energy by -0.05 eV in r²SCAN, -0.05 eV in PBEsol and -0.05 eV in RPBE, and the segregation energies count from there. Whether the guest would dissolve or precipitate isn't tested.", "known_errors": "In our tests on 6 cases at interfaces, twice the area moved the lowest segregation energy by 0.04 eV on average (8% of the mean size, and at most 0.11 eV), and the change in the work of separation by 0.07 eV on average (8% of the mean size, and at most 0.18 eV). Harder searches on other potentials found a form over 0.05 eV lower, in the bulk or at the interface, in none of 20 random cases, and on the faces in 4 of 20. None of those tests had a compound wire or SiO2. In MoSi2 and WSi2 a defect's energy can converge slowly with the cell's size. So a weak binding's sign may differ at a lower coverage. ", "lab_check": "Too few measurements could be compared to pass or fail our segregation energies at interfaces. Against the only one, a loosely measured enthalpy at Al's interface with Al₂O₃, r²SCAN bound the guest too weakly, by 57% of the measured size.", "clean_interface": {"method": "r²SCAN", "surface_cells_of_wire_and_partner": [4, 9], "angle_between_their_shortest_lattice_vectors_deg": 0.1, "wire_strain_percent": 0, "partner_principal_strains_percent": [0.9, 0.6], "wire_thickness_A": 14.2, "partner_thickness_A": 9.4, "wire_atoms_in_a_full_layer": 12, "wire_atoms_added_at_the_interface": 6, "wires_outer_layers": [{"atoms": 6, "spacing_from_the_partners_first_layer_A": 0.97}, {"atoms": 12, "spacing_from_the_partners_first_layer_A": 3.25}], "pairs_across_the_interface": {"Mo-N": {"shortest_A": 2.11, "within_2.7_A": {"pairs_per_nm2": 8.5, "mean_A": 2.15}}, "Mo-Ti": {"shortest_A": 2.66, "within_3.77_A": {"pairs_per_nm2": 8.5, "mean_A": 2.81}}, "Si-N": {"shortest_A": 1.81, "within_2.18_A": {"pairs_per_nm2": 16.9, "mean_A": 1.86}}, "Si-Ti": {"shortest_A": 2.41, "within_3.25_A": {"pairs_per_nm2": 14.1, "mean_A": 2.8}}}, "work_of_separation_J_m2": 3.15, "parted_face": "The faces keep the interface's own arrangement or number of atoms, so they aren't both perfect.", "work_of_adhesion_against_a_perfect_face_J_m2": 2.27, "work_of_parting_one_layer_within_the_wire_J_m2": 4.23, "found_by": "learned potentials' searches over translations and the number of the wire's formula units, with the lowest forms relaxed in r²SCAN. The orientation and termination were chosen, and the interface was kept sharp."}, "in_the_perfect_crystal": [{"form": "in place of Si", "r²SCAN": {"site_without_the_guest": {"neighbours": "9 Si at a mean 2.88 Å and 5 Mo at a mean 2.60 Å", "Voronoi_volume_A3": 13.4}, "guest_to_neighbours_A": {"Mo": [2.56, 2.56, 2.56, 2.56, 2.63], "Si": [2.59, 2.67, 2.67, 2.67, 2.67, 3.22, 3.22, 3.22, 3.22]}, "guest_Voronoi_volume_A3": 13.4, "largest_move_of_the_host_A": 0.05, "guest_Bader_charge_e": -0.76}}], "at_the_interface": [{"form": "in place of Si, 2.0 Å from the plane", "such_places_per_nm2": 2.82, "r²SCAN": {"site_without_the_guest": {"neighbours": "5 Mo at a mean 2.59 Å, 5 Si at a mean 2.73 Å and 2 N at a mean 3.69 Å", "Voronoi_volume_A3": 14.3}, "guest_to_neighbours_A": {"Mo": [2.38, 2.44, 2.59, 2.65, 2.71], "Si": [2.54, 2.57, 2.67, 2.88, 3.17]}, "guest_Voronoi_volume_A3": 14.2, "largest_move_of_the_host_A": 0.09, "guest_Bader_charge_e": -0.76, "segregation_energy_eV": -0.57}}, {"form": "in place of Si, 2.0 Å from the plane (the roomiest site)", "such_places_per_nm2": 1.41, "r²SCAN": {"site_without_the_guest": {"neighbours": "4 Si at a mean 2.58 Å and 4 Mo at a mean 2.63 Å", "Voronoi_volume_A3": 16.6}, "guest_to_neighbours_A": {"Si": [2.52, 2.66, 2.66, 2.7], "Mo": [2.55, 2.61, 2.61, 2.61]}, "guest_Voronoi_volume_A3": 16.9, "largest_move_of_the_host_A": 0.1, "guest_Bader_charge_e": -0.7, "segregation_energy_eV": -0.49}}, {"form": "in place of Si, 2.1 Å from the plane", "such_places_per_nm2": 1.41, "r²SCAN": {"site_without_the_guest": {"neighbours": "6 Si at a mean 2.76 Å, 4 Mo at a mean 2.58 Å and 3 N at a mean 3.79 Å", "Voronoi_volume_A3": 15.5}, "guest_to_neighbours_A": {"Mo": [2.51, 2.52, 2.52, 2.61], "Si": [2.57, 2.57, 2.57, 2.66, 3.13, 3.13]}, "guest_Voronoi_volume_A3": 15.4, "largest_move_of_the_host_A": 0.06, "guest_Bader_charge_e": -0.69, "segregation_energy_eV": -0.48}}, {"form": "in place of Si, 2.0 Å from the plane", "such_places_per_nm2": 2.82, "r²SCAN": {"site_without_the_guest": {"neighbours": "4 Si at a mean 2.60 Å, 4 Mo at a mean 2.60 Å and 3 N at a mean 3.79 Å", "Voronoi_volume_A3": 15.6}, "guest_to_neighbours_A": {"Mo": [2.51, 2.53, 2.57, 2.62], "Si": [2.56, 2.62, 2.66, 2.7, 3.19, 3.2], "N": [3.36, 4.0, 4.07]}, "guest_Voronoi_volume_A3": 15.6, "largest_move_of_the_host_A": 0.07, "guest_Bader_charge_e": -0.68, "segregation_energy_eV": -0.44}}, {"form": "in place of Si, 1.8 Å from the plane", "such_places_per_nm2": 1.41, "r²SCAN": {"site_without_the_guest": {"neighbours": "4 Si at a mean 2.72 Å and 6 Mo at a mean 2.65 Å", "Voronoi_volume_A3": 14.9}, "guest_to_neighbours_A": {"Si": [2.37, 2.94, 2.94], "Mo": [2.51, 2.52, 2.55, 2.55, 2.68, 2.97]}, "guest_Voronoi_volume_A3": 15.1, "largest_move_of_the_host_A": 0.06, "guest_Bader_charge_e": -0.9, "segregation_energy_eV": -0.31}}, {"form": "in place of Si, 2.1 Å from the plane", "such_places_per_nm2": 1.41, "r²SCAN": {"site_without_the_guest": {"neighbours": "4 Mo at a mean 2.56 Å and 9 Si at a mean 2.85 Å", "Voronoi_volume_A3": 13.9}, "guest_to_neighbours_A": {"Mo": [2.48, 2.48, 2.49, 2.55], "Si": [2.54, 2.66, 2.68, 2.68, 2.99, 2.99, 3.04, 3.12, 3.12]}, "guest_Voronoi_volume_A3": 13.8, "largest_move_of_the_host_A": 0.06, "guest_Bader_charge_e": -0.7, "segregation_energy_eV": -0.31}}, {"form": "off its site, 0.3 Å from the plane, with one Si site (the tightest) left empty 1.5 Å away", "such_places_per_nm2": 1.41, "r²SCAN": {"site_without_the_guest": {"neighbours": "3 N at a mean 1.83 Å and 1 Mo at a mean 2.43 Å", "Voronoi_volume_A3": 11.6}, "guest_off_that_site_A": 1.54, "guest_to_neighbours_A": {"N": [1.74], "Si": [2.19], "Mo": [2.39, 2.39]}, "guest_Voronoi_volume_A3": 12.7, "largest_move_of_the_host_A": 0.27, "guest_Bader_charge_e": -0.14, "segregation_energy_eV": 0.26}}], "lowest_form": {"segregation_energy_eV": {"r²SCAN": -0.57, "PBEsol": -0.49, "RPBE": -0.51}, "agreement": "The methods agree on the sign. In r²SCAN, PBEsol and RPBE the interface binds the guest. They span 0.08 eV, or 14% of the largest."}, "cohesion": {"method": "The cell is parted between its two materials by 13 Å of vacuum, with a dipole correction, and relaxed. The change in the work of separation is the guest's energy on the faces less that in its lowest form at the interface (Rice and Wang's measure), so a positive one strengthens it and a negative one embrittles it. This is ideal brittle parting, with no plasticity, and it matters only as far as the guest gathers there. r²SCAN relaxed 5 of the potential's forms on the faces. The two materials stay joined at the cell's second interface.", "lab_check": "This sort missed its lab check, of the sign of a guest's effect on adhesion. With the guest in the lowest form that counted on either face, r²SCAN (in some cases r²SCAN+rVV10) had the right sign in 12 of 13 cases where it lowers a measured adhesion, and in 6 of 11 where it raises one (3 of 11 before we found values on oxides' faces unsound, and stopped counting them). With the guest kept on the wire's face those were 9 of 13 and 9 of 11. Most of the measurements are loose, and a bare face can be far more reactive than a real one.", "doubts": ["Some of these results are doubtful; see the notes after them."], "with_the_guest_on_the_face_of_the_wire": {"form": "in place of Si, in the outermost plane of the face of MoSi2", "r²SCAN": {"site_without_the_guest": {"neighbours": "3 Mo at a mean 2.48 Å and 7 Si at a mean 3.59 Å"}, "guest_to_neighbours_A": {"Mo": [2.37, 2.4, 2.45]}, "largest_move_of_the_host_A": 0.15, "guest_Bader_charge_e": -0.69, "change_in_work_function_eV": -0.16, "segregation_energy_eV": -1.51}, "change_in_work_of_separation_eV_per_guest": {"r²SCAN": -0.94, "PBEsol": -0.9, "RPBE": -0.96}, "at_this_coverage": {"r²SCAN": {"J_m2": -0.21, "percent_of_the_clean_work": -6.8}}, "agreement": "The methods agree on the sign. In r²SCAN, PBEsol and RPBE it lowers the work of this parting, which may not be the easiest. They span 0.06 eV, or 6% of the largest."}, "with_the_guest_on_the_face_of_the_other_material": "No form there counted, so there's no value, though that parting may be the easier one.", "notes_on_the_results": {"doubts": ["The host's moves on the faces count from a stored cell, which moves by up to 1.1 Å with no guest.", "In r²SCAN, PBEsol and RPBE, on the faces, the cell without the guest is magnetic, and the guest can change its moments.", "So its faces are metastable, and the value of a guest that disturbs them is unsure by up to about 0.3 eV."]}}, "structure": {"about": "The lowest form at the interface, relaxed in r²SCAN, in Å, from the guest outwards. The interface is normal to z.", "cell": [[9.035, 0.0, 0.0], [4.496, 7.837, 0.0], [1.022, 0.592, 23.645]], "atoms": "P 0.00 0.00 0.00; Mo -1.04 0.53 2.08; Mo 2.14 -1.18 -0.19; Si -0.09 -2.53 -0.10; Si 2.16 1.39 -0.03; Mo 0.98 0.75 -2.28; Mo -2.33 -1.27 -0.05; Si -1.25 -0.56 -2.29; Mo -0.10 2.71 -0.02; Si -2.53 1.36 0.16; Si 1.02 -1.87 -2.34; N 0.67 -0.44 3.20; Si -1.26 2.06 -2.25; Si 2.15 -1.22 2.25; Si 0.60 3.12 2.28; Si -2.42 -2.10 2.28; Si 3.29 -0.54 -2.31; N -0.76 2.31 3.24; N -2.45 -0.58 3.26; Mo -1.25 -3.17 -2.32; Si 0.97 3.34 -2.27; Mo -3.49 0.75 -2.26; Si 2.14 -3.69 0.00; Si 4.39 0.09 0.00; Mo -2.46 2.96 2.16; N 2.08 2.41 3.11; Si 3.27 2.07 -2.28; Si -2.38 -3.82 -0.09; N -1.08 -3.09 3.15; Si -0.10 0.11 -4.55; Si -3.49 -1.86 -2.28; Ti 0.58 1.28 4.43; Ti -0.85 -1.23 4.41; N 2.08 -2.88 3.20; N 3.43 -0.48 3.33; Ti -2.48 1.34 4.27; Mo 4.34 2.76 -0.05; Mo 2.15 -1.20 -4.56; Si -0.12 -2.52 -4.57; Si 2.13 1.40 -4.56; Ti 2.02 -1.30 4.66; Si 3.59 3.10 2.28; Mo -2.37 -1.21 -4.56; Si -4.66 -2.50 -0.04; Mo -0.13 2.70 -4.55; Si -2.39 1.39 -4.55; N -0.97 0.47 5.60; Ti 3.55 1.25 4.38; N -3.77 -3.08 3.11; N 2.05 0.50 5.68; Ti -1.01 4.01 4.43; Ti -4.05 -1.23 4.38; N 0.52 -2.16 5.71; N 4.89 2.31 3.26; Si 2.17 -3.82 -4.56; Si 4.43 0.11 -4.56; Si -2.36 -3.82 -4.55; Ti 2.05 3.96 4.61; N 0.54 3.09 5.66; N -2.46 -2.14 5.66; Si 5.51 3.36 -2.27; N -2.47 3.08 5.61; N -3.98 0.47 5.58; Mo 4.40 2.71 -4.55; Mo 1.02 0.75 -6.81; Ti 0.56 -0.41 6.89; Mo -5.75 -3.17 -2.30; Si -1.26 -0.56 -6.83; Si -4.64 -2.52 -4.56; Si 1.05 -1.85 -6.81; Ti -0.96 2.22 6.80; Si -1.24 2.06 -6.82; Ti -2.48 -0.41 6.82; N 3.55 3.08 5.66; Ti 2.04 2.21 6.89; Ti -0.92 -3.00 6.87; Si 3.28 -0.56 -6.81; Mo -1.24 -3.17 -6.81; Si 0.98 3.35 -6.82; Mo -3.50 0.75 -6.83; Ti 3.54 -0.41 6.89; Ti 2.06 -3.00 6.89; Si 3.29 2.06 -6.84; Ti 5.13 4.02 4.42; Si -3.48 -1.84 -6.84; N -5.44 -2.16 5.68; N 0.52 1.34 8.08; N -0.98 -1.26 8.07; N 2.05 -1.27 8.14; Ti -3.97 -3.01 6.89; N -2.49 1.33 8.07; Ti 5.04 2.20 6.81; N 3.57 1.34 8.09; N -0.98 3.94 8.08; Si -0.12 0.13 -9.09; N -3.96 -1.25 8.09; N 2.03 3.95 8.10; Si -0.13 -2.53 -9.00; Ti -0.99 0.47 9.29; Mo 2.18 -1.20 -9.04; Si 5.51 3.34 -6.83; Mo -0.13 2.70 -9.04; Si 2.15 1.39 -9.08; Mo -5.75 -3.16 -6.81; Mo -2.37 -1.20 -9.11; Si -2.41 1.38 -9.20; Ti 2.04 0.49 9.39; Ti 0.52 -2.16 9.40; Ti 0.53 3.08 9.34; Ti -2.48 -2.18 9.32; Si -2.33 -3.81 -9.03; Si -4.59 0.12 -9.14; N 5.05 3.93 8.07; N 0.42 -0.34 10.37; Ti 3.50 3.09 9.32; Mo 4.41 2.70 -9.11; Si -4.63 -2.51 -9.08; Ti 5.05 0.47 9.34; N -0.98 2.21 10.46; N 2.05 2.20 10.36; N -2.46 -0.40 10.51; N -0.93 -3.00 10.35; N 2.05 -3.14 10.37; N 3.63 -0.35 10.45; Ti -5.47 -2.15 9.39; Si 0.99 -1.88 -11.03; Mo 1.03 0.83 -11.25; N -3.98 -3.00 10.36; Si -1.06 -0.63 -11.54; Si 1.05 3.38 -11.11; Si -1.30 2.02 -11.50; Mo -1.27 -3.19 -11.25; Ti 6.54 3.07 9.29; N 5.05 2.22 10.51; Si 3.18 -0.61 -11.47; Si -6.85 -3.84 -9.09; Si 3.31 2.03 -11.47; Si -3.49 -1.82 -11.47; Mo -3.48 0.76 -11.65; Mo -5.67 -3.20 -11.25; Si 5.56 3.55 -11.54"}, "run_times": ["relaxations with the learned potential PET-MAD, which propose the guest's sites, 3 runs (81 to 141 atoms): 51 to 452 s each on 16 vCPUs (AMD EPYC, Intel Xeon).", "r²SCAN relaxation, 12 runs (81 to 141 atoms): 46 to 519 s each on 8 vCPUs (AMD EPYC, AMD EPYC 9755, Intel Xeon).", "r²SCAN single point, with a search for lower electronic states, in the DFT code, 4 runs (81 atoms): 222 to 1,139 s each on 8 vCPUs (AMD EPYC, Intel Xeon).", "PBEsol stresses of the perfect crystal, for its lattice, in the DFT code (3 atoms): 20 s on 16 vCPUs (AMD EPYC).", "PBEsol single point, with a search for lower electronic states, in the DFT code, 4 runs (81 atoms): 78 to 692 s each on 8 vCPUs (AMD EPYC, Intel Xeon).", "RPBE stresses of the perfect crystal, for its lattice, in the DFT code (3 atoms): 19 s on 16 vCPUs (AMD EPYC).", "RPBE single point, with a search for lower electronic states, in the DFT code, 4 runs (81 atoms): 88 to 306 s each on 8 vCPUs (AMD EPYC, Intel Xeon).", "r²SCAN single point, with a search for lower electronic states, in the DFT code, 8 runs (141 atoms): 585 to 2,686 s each on 16 vCPUs (AMD EPYC, Intel Xeon).", "PBEsol single point, with a search for lower electronic states, in the DFT code (141 atoms): 719 s on 16 vCPUs (AMD EPYC).", "PBEsol single point, with a search for lower electronic states, in the DFT code, 2 runs (141 atoms): 29 to 33 s each on one H200.", "RPBE single point, with a search for lower electronic states, in the DFT code (141 atoms): 413 s on 16 vCPUs (Intel Xeon).", "RPBE single point, with a search for lower electronic states, in the DFT code, 2 runs (141 atoms): 32 to 33 s each on one H200.", "r²SCAN relaxation (141 atoms): 34 s on one H200.", "r²SCAN relaxation, 4 runs (141 atoms): 731 to 3,270 s each on 16 vCPUs (AMD EPYC, Intel Xeon).", "r²SCAN relaxation, 5 runs (141 to 432 atoms): 14 to 80 s each on one H100.", "r²SCAN single point, with a search for lower electronic states, in the DFT code (141 atoms): 35 s on one H200.", "r²SCAN single point, with a search for lower electronic states, in the DFT code, 4 runs (141 to 432 atoms): 47 to 69 s each on one H100.", "PBEsol single point, with a search for lower electronic states, in the DFT code, 4 runs (141 to 432 atoms): 20 to 37 s each on one H100.", "RPBE single point, with a search for lower electronic states, in the DFT code, 4 runs (141 to 432 atoms): 21 to 42 s each on one H100.", "rev-vdW-DF2 stresses of the perfect crystal, for its lattice, in the DFT code (3 atoms): 36 s on 16 vCPUs (Intel Xeon).", "rev-vdW-DF2 single point, with a search for lower electronic states, in the DFT code, 2 runs (81 atoms): 104 to 112 s each on 8 vCPUs (AMD EPYC).", "rev-vdW-DF2 single point, with a search for lower electronic states, in the DFT code, 2 runs (432 atoms): 22 to 34 s each on one H100."]}